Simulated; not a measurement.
{"formula": "C16H10AgClN2O4", "space_group": "Pc", "property": "Bader charges", "method": {"name": "r²SCAN+rVV10, with Bader's analysis of the density", "program": "our DFT code", "known_error": "In our tests on over 100 crystals, our DFT code's and VASP's mean charges of an element differed by 0.01 e in the median, and by about 0.3 e at most, in perchlorates, where our DFT code's match a calculation with all the electrons."}, "notes": ["Sites are numbered by element in the order of the structure's list, and are given only where an element's atoms differ by 0.05 e or more.", "A Bader charge is not an oxidation state: in a salt it's usually smaller, and in an alloy it also counts how the atoms share the space.", "Our own script averages the atoms' charges, and gives any maximum of the density on a bond between two like atoms of a non-metal or metalloid to those atoms.", "The remaining notes are on the crystal's structure and ground state.", "r²SCAN+rVV10 puts Cu's and Ag's filled d levels too high, so such a compound's gap is typically 0.6 to 1.1 eV too narrow, and can close."], "caution": "The crystal's structure or ground state is in some doubt; see the notes after the results.", "structure": {"cell": {"a": 10.566, "b": 5.348, "c": 13.404, "beta": 114.4}, "sites": [["Ag", "2a", -0.0028, 0.2005, -0.004], ["C", "2a", 0.083, 0.1431, 0.2394], ["C", "2a", 0.0957, 0.0141, 0.3331], ["C", "2a", 0.4632, 0.0365, 0.885], ["C", "2a", 0.4906, 0.1494, 0.4627], ["C", "2a", 0.5528, 0.4587, 0.1302], ["C", "2a", 0.5645, 0.2139, 0.8942], ["C", "2a", 0.5822, 0.2785, 0.2103], ["C", "2a", 0.6215, 0.1685, 0.5514], ["C", "2a", 0.6503, 0.3564, 0.6367], ["C", "2a", 0.6942, 0.1968, 0.9796], ["C", "2a", 0.7122, 0.2739, 0.2991], ["C", "2a", 0.7261, -0.0033, 0.557], ["C", "2a", 0.7795, 0.3557, 0.7293], ["C", "2a", 0.8098, 0.454, 0.3081], ["C", "2a", 0.8611, 0.0099, 0.648], ["C", "2a", 0.8813, 0.1663, 0.7383], ["O", "2a", 0.0567, 0.3464, 0.5822], ["O", "2a", 0.2142, 0.4564, 0.5055], ["O", "2a", 0.238, 0.0663, 0.5968], ["O", "2a", 0.2907, 0.4434, 0.6989], ["N", "2a", 0.9665, 0.1327, 0.1484], ["N", "2a", 0.9961, 0.139, 0.8325], ["H", "2a", 0.1669, 0.258, 0.2382], ["H", "2a", 0.1866, 0.034, 0.4095], ["H", "2a", 0.3624, 0.0485, 0.8167], ["H", "2a", 0.4091, 0.2802, 0.4554], ["H", "2a", 0.4526, 0.4534, 0.0614], ["H", "2a", 0.5044, 0.139, 0.2028], ["H", "2a", 0.5403, 0.3646, 0.8353], ["H", "2a", 0.737, 0.1279, 0.3603], ["H", "2a", 0.771, 0.3405, 0.9894], ["H", "2a", 0.9123, 0.443, 0.3749], ["Cl", "2a", 0.2015, 0.3289, 0.5966]], "relaxed_in": "r²SCAN+rVV10", "starting_structure": "a measured one from the Crystallography Open Database"}, "values": {"mean_charges_e": {"Ag": 0.68, "C": 0.12, "O": -1.04, "N": -1.28, "H": 0.09, "Cl": 3.25}, "charges_of_unlike_sites_e": {"C1": 0.57, "C2": 0.56, "C3": -0.03, "C4": -0.03, "C5": -0.02, "C6": -0.02, "C7": -0.03, "C8": -0.01, "C9": -0.01, "C10": -0.05, "C11": -0.04, "C12": -0.01, "C13": -0.01, "C14": -0.05, "C15": 0.55, "C16": 0.54, "H1": 0.14, "H2": 0.13, "H3": 0.08, "H4": 0.07, "H5": 0.09, "H6": 0.08, "H7": 0.09, "H8": 0.06, "H9": 0.06, "H10": 0.06}, "mean_basin_volumes_Å3": {"Ag": 19.9, "C": 10.1, "O": 16.7, "N": 13.0, "H": 5.9, "Cl": 5.4}}, "ground_state": {"method": "r²SCAN+rVV10", "program": "our DFT code", "energy_above_hull_meV_per_atom": 489, "magnetic_order": "none"}, "notes_on_the_results": {"notes": ["The remaining notes are on the crystal's structure and ground state.", "The crystal's relaxation moved far from the starting structure.", "Its volume ends 6% smaller than in the measured structure from which it began. The calculation leaves out thermal and zero-point expansion."]}, "run_times": {"this_property": ["Our DFT code, r²SCAN+rVV10 single point with Bader charges (68 atoms, 60 k-points): 47 s on 16 vCPUs (AMD EPYC)."]}}